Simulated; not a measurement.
{"material": "amorphous SiO₂/largely crystalline HfO₂ with an oxide layer of 75% Ca and 25% Li", "family": "dipole layers between amorphous silica and largely crystalline hafnia", "design": {"dopant": "Ca", "codopant": "Li", "share": 25}, "added_cations_1e14_per_cm2": {"Ca": 5.44, "Li": 1.81}, "method": "Learned potentials made this structure. NEP89 quenched the two films, and PET-MAD relaxed them, and then, with every mass set to 25 u, melted the middle of the stack at 5000 K, held it at 3200 K for 4.5 ps, cooled it to 1400 K in 9 ps and then to 100 K, and relaxed it. r²SCAN at 500 eV (PAW, Γ point, dipole correction) then relaxed it for up to 12 steps, towards 0.12 eV/Å. Atoms tagged 0 stayed where the potentials put them, and those tagged 2 moved as one body. The undoped stacks' and crystalline oxides' values were calculated beforehand in the DFT code, with the same PAW files. A threshold shift is the vacuum step of a blank, which is the same stack with a layer of HfO₂, less this stack's.", "check_against_measurements": "This method missed its check: for six elements, differences between mean shifts were 0.32 V off, where 0.25 was allowed and predicting no change gives 0.44. That supports a large change's direction, and not its size. The other quantities are unchecked. No measured shift was compared for Ca. No measured shift was compared for Li.", "limits": "There is no silicon channel, gate metal or fixed charge, and the layer was put at the interface by hand. The potentials have no explicit long-range electrostatics. PET-MAD's energies favour large dipoles more than r²SCAN's do, so it probably exaggerates differences between layers. The slab's free faces can set its gap. The melt's height is fixed by an assumed volume for each oxide, which the added thickness mostly repeats.", "note": "This is one small glass. Its step scatters from glass to glass by 0.6 to 1.2 V, depending on the layer, so only the mean of many is a prediction. A state's shares are as the DFT code divides it among the atoms, and another division would give other shares.", "zero_of_the_shifts": "The blank only adds HfO₂ to HfO₂, which should shift nothing, yet its vacuum step lies 0.26 ± 0.05 V from that of the stack with no layer, for an unknown cause. So the zero of these shifts is unsure by about that much, and those from the blank were mostly more negative than the measured ones.", "threshold_shift_of_all_cells_V": {"mean": -0.834, "standard_error": 0.082, "cells": 124, "mean_from_the_stack_with_no_layer": -0.563}, "r2SCAN": {"vacuum_step_hafnia_less_silica_eV": 0.325, "slab_gap_eV": 3.718, "highest_filled_state_shares": {"O": 0.95, "Si": 0.0, "Hf": 0.05, "Li": 0.0, "Ca": 0.0}, "lowest_empty_state_shares": {"O": 0.65, "Si": 0.21, "Hf": 0.0, "Li": 0.01, "Ca": 0.13}, "threshold_shift_V": -1.341, "largest_force_left_eV_per_angstrom": 0.088, "dopants": {"Ca": {"effective_coordination_number": 4.63, "oxygen_bond_angstrom": 2.317, "share_of_its_oxygens_on_Si": 0.77, "share_of_its_oxygens_on_Hf": 0.45}, "Li": {"effective_coordination_number": 3.31, "oxygen_bond_angstrom": 1.926, "share_of_its_oxygens_on_Si": 0.33, "share_of_its_oxygens_on_Hf": 0.83}}, "Si_O_Si_bridges": 40, "oxygens_on_one_Si": 16, "O_O_bonds": 0}, "structure_from_the_learned_potentials": {"cell_angstrom": [10.5, 10.5, 28.0], "elements": "O Si O O O Si Si Si Si O O Si O O O O Si O O O O O O Si O Si O O O O O Si O O O O Si O O Si O O Si O Si Si O O O Si Si Si Si O Si Si O Si O O O Si Si O O O O O O O O O O Hf O O O Hf Hf Hf O O O Hf O O O O Hf Hf Hf Hf O Hf Hf O O O O O Hf Hf O O O Hf Hf Hf O O O O O O O Hf O O O O O O O Hf O O Hf Hf Hf O O Hf O O O O Hf O O O O O O Hf Li O Ca Ca O Li O Ca O O Ca O Ca O Ca", "tags": "100111011111110000011000110101110111101010111000010100011101000001110001222211122121211111112122112221212221222211121112211212122111221122112212111111111111111", "positions_angstrom": [[3.588, 7.848, 13.516], [4.524, 10.298, 5.68], [1.972, 4.996, 6.226], [3.45, 10.381, 9.828], [4.75, 3.892, 10.501], [5.994, 4.178, 14.641], [3.104, 3.962, 6.796], [3.531, 5.138, 15.73], [5.78, 7.312, 9.922], [1.236, 9.22, 9.343], [8.566, 1.496, 14.857], [3.417, 8.096, 15.093], [2.867, 8.112, 11.101], [9.517, 5.358, 10.666], [4.598, 0.019, 7.318], [3.506, 0.895, 5.016], [0.924, 6.164, 6.691], [7.426, 4.479, 6.073], [9.435, 8.549, 8.389], [3.438, 3.043, 12.684], [2.125, 8.963, 15.502], [1.912, 10.171, 6.621], [0.801, 6.593, 8.26], [9.848, 1.529, 6.024], [1.207, 1.266, 14.104], [10.05, 6.511, 11.729], [3.828, 8.836, 5.455], [9.931, 4.345, 14.207], [4.62, 3.964, 6.129], [3.772, 5.623, 12.161], [7.726, 3.649, 10.673], [0.272, 7.93, 9.081], [3.237, 8.404, 7.974], [8.869, 7.252, 12.529], [0.883, 6.065, 12.408], [2.502, 4.064, 15.14], [2.26, 9.524, 10.581], [7.57, 10.186, 7.273], [5.87, 4.014, 12.989], [2.565, 8.672, 6.5], [9.947, 10.268, 13.088], [9.697, 3.078, 6.43], [9.103, 5.042, 15.38], [4.712, 6.282, 9.31], [3.877, 7.249, 12.073], [2.15, 1.126, 5.899], [9.974, 0.565, 7.337], [9.91, 5.659, 6.307], [6.497, 2.114, 6.66], [4.713, 4.69, 9.11], [7.138, 0.727, 6.089], [0.59, 0.834, 12.639], [8.919, 4.444, 6.778], [8.658, 4.427, 8.397], [4.135, 9.626, 8.602], [8.114, 5.014, 9.914], [5.504, 8.762, 9.184], [4.456, 4.112, 12.096], [6.092, 4.233, 8.275], [1.658, 0.023, 11.684], [2.488, 2.455, 6.795], [8.942, 10.105, 8.155], [6.124, 3.7, 6.731], [1.508, 7.546, 6.017], [8.492, 1.073, 5.244], [7.214, 6.447, 9.823], [8.767, 0.221, 9.64], [10.339, 7.718, 10.61], [3.309, 4.565, 8.261], [6.03, 0.002, 5.144], [0.724, 1.404, 5.167], [4.972, 5.389, 15.01], [3.522, 2.77, 21.166], [5.272, 3.887, 21.447], [0.025, 5.297, 20.965], [5.265, 5.258, 22.916], [5.044, 6.685, 18.792], [7.076, 0.244, 18.91], [6.914, 5.641, 18.81], [7.025, 1.304, 22.557], [7.022, 0.047, 20.975], [8.932, 4.107, 19.294], [1.771, 0.007, 22.929], [5.311, 2.805, 17.608], [7.019, 8.021, 21.158], [5.466, 9.38, 19.358], [1.576, 9.405, 19.31], [10.436, 2.131, 11.888], [1.639, 8.38, 17.497], [3.448, 0.394, 18.843], [10.431, 5.632, 18.792], [10.028, 0.331, 15.278], [3.51, 5.298, 20.965], [8.639, 2.856, 17.689], [8.776, 3.885, 21.45], [8.769, 5.26, 22.917], [8.894, 6.608, 15.541], [5.186, 4.107, 19.335], [8.777, 0.008, 22.927], [5.272, 0.008, 22.93], [5.27, 9.138, 21.457], [3.437, 5.464, 18.974], [3.519, 0.046, 20.973], [6.944, 7.005, 17.255], [0.024, 2.77, 21.168], [3.516, 6.549, 22.551], [1.772, 3.888, 21.454], [10.493, 0.351, 18.855], [0.024, 0.048, 20.969], [0.018, 8.022, 21.161], [5.276, 2.45, 22.976], [1.764, 7.701, 22.98], [0.033, 7.129, 17.386], [3.811, 4.483, 17.213], [3.524, 9.23, 17.73], [3.523, 1.301, 22.557], [6.967, 4.154, 17.493], [10.248, 1.694, 17.026], [5.42, 2.864, 15.39], [1.775, 2.45, 22.984], [5.27, 7.698, 22.979], [9.754, 4.494, 16.858], [7.022, 1.637, 17.31], [7.017, 6.551, 22.546], [8.816, 9.246, 15.435], [7.015, 5.296, 20.961], [5.409, 8.341, 17.558], [8.77, 9.138, 21.453], [0.024, 1.299, 22.557], [4.859, 8.567, 15.615], [8.694, 6.632, 18.988], [8.704, 8.052, 17.133], [7.026, 2.771, 21.163], [8.766, 7.7, 22.977], [7.006, 9.548, 17.268], [3.624, 1.67, 17.086], [1.768, 9.138, 21.454], [3.518, 8.021, 21.166], [5.241, 1.399, 19.084], [1.665, 4.248, 19.191], [1.769, 5.258, 22.927], [8.773, 2.451, 22.983], [8.774, 1.482, 19.18], [0.018, 6.552, 22.55], [9.065, 7.819, 14.23], [1.968, 6.75, 18.772], [8.766, 9.21, 11.494], [1.686, 2.953, 17.283], [8.786, 9.413, 19.209], [7.297, 0.312, 15.791], [2.998, 6.675, 15.946], [3.435, 1.876, 14.654], [0.107, 9.714, 17.16], [7.573, 4.406, 14.911], [9.385, 2.367, 9.867], [5.405, 7.553, 11.5], [1.364, 4.1, 13.124], [1.724, 1.412, 18.941], [8.466, 3.03, 13.135]]}, "structure_after_r2SCAN": {"cell_angstrom": [10.5, 10.5, 28.0], "elements": "O Si O O O Si Si Si Si O O Si O O O O Si O O O O O O Si O Si O O O O O Si O O O O Si O O Si O O Si O Si Si O O O Si Si Si Si O Si Si O Si O O O Si Si O O O O O O O O O O Hf O O O Hf Hf Hf O O O Hf O O O O Hf Hf Hf Hf O Hf Hf O O O O O Hf Hf O O O Hf Hf Hf O O O O O O O Hf O O O O O O O Hf O O Hf Hf Hf O O Hf O O O O Hf O O O O O O Hf Li O Ca Ca O Li O Ca O O Ca O Ca O Ca", "tags": "100111011111110000011000110101110111101010111000010100011101000001110001222211122121211111112122112221212221222211121112211212122111221122112212111111111111111", "positions_angstrom": [[3.218, 7.844, 13.354], [4.524, 10.298, 5.68], [1.972, 4.996, 6.226], [3.404, 10.425, 9.783], [4.648, 3.823, 10.452], [5.605, 4.235, 14.568], [3.104, 3.962, 6.796], [3.087, 5.194, 15.552], [5.718, 7.319, 9.945], [1.184, 9.285, 9.243], [8.108, 1.567, 14.556], [2.9, 8.128, 14.907], [2.775, 8.142, 10.92], [9.492, 5.424, 10.63], [4.598, 0.019, 7.318], [3.506, 0.895, 5.016], [0.924, 6.164, 6.691], [7.426, 4.479, 6.073], [9.435, 8.549, 8.389], [3.127, 3.071, 12.557], [1.582, 8.971, 15.267], [1.912, 10.171, 6.621], [0.801, 6.593, 8.26], [9.848, 1.529, 6.024], [0.877, 1.34, 14.024], [10.004, 6.568, 11.728], [3.828, 8.836, 5.455], [9.515, 4.535, 14.063], [4.62, 3.964, 6.129], [3.579, 5.632, 11.952], [7.628, 3.75, 10.651], [0.277, 7.943, 9.08], [3.237, 8.404, 7.974], [8.771, 7.294, 12.448], [0.811, 6.096, 12.432], [2.095, 4.08, 14.976], [2.172, 9.591, 10.509], [7.57, 10.186, 7.273], [5.582, 4.031, 12.917], [2.565, 8.672, 6.5], [9.701, 10.31, 12.941], [9.697, 3.078, 6.43], [8.671, 5.196, 15.258], [4.714, 6.268, 9.278], [3.674, 7.247, 11.964], [2.15, 1.126, 5.899], [9.974, 0.565, 7.337], [9.91, 5.659, 6.307], [6.497, 2.114, 6.66], [4.705, 4.675, 9.105], [7.138, 0.727, 6.089], [0.376, 0.853, 12.541], [8.919, 4.444, 6.778], [8.658, 4.427, 8.397], [4.135, 9.626, 8.602], [8.088, 5.087, 9.899], [5.483, 8.779, 9.202], [4.19, 4.104, 12.001], [6.092, 4.233, 8.275], [1.51, 0.04, 11.628], [2.488, 2.455, 6.795], [8.942, 10.105, 8.155], [6.124, 3.7, 6.731], [1.508, 7.546, 6.017], [8.492, 1.073, 5.244], [7.188, 6.518, 9.826], [8.716, 0.241, 9.613], [10.37, 7.762, 10.613], [3.309, 4.565, 8.261], [6.03, 0.002, 5.144], [0.724, 1.404, 5.167], [4.547, 5.437, 14.852], [2.955, 2.97, 21.001], [4.705, 4.087, 21.283], [-0.542, 5.497, 20.801], [4.698, 5.458, 22.752], [4.467, 6.875, 18.617], [6.531, 0.425, 18.741], [6.345, 5.829, 18.662], [6.458, 1.504, 22.392], [6.456, 0.248, 20.81], [8.382, 4.314, 19.143], [1.204, 0.208, 22.764], [4.789, 2.972, 17.501], [6.453, 8.221, 20.993], [4.886, 9.583, 19.184], [1.038, 9.597, 19.148], [10.293, 2.169, 11.766], [1.105, 8.57, 17.321], [2.903, 0.575, 18.691], [9.894, 5.835, 18.638], [9.569, 0.461, 15.119], [2.944, 5.498, 20.801], [8.109, 3.051, 17.566], [8.209, 4.086, 21.286], [8.202, 5.461, 22.753], [8.357, 6.74, 15.417], [4.641, 4.308, 19.184], [8.211, 0.208, 22.762], [4.706, 0.209, 22.766], [4.703, 9.339, 21.293], [2.883, 5.635, 18.809], [2.952, 0.246, 20.809], [6.379, 7.188, 17.108], [-0.542, 2.971, 21.003], [2.949, 6.749, 22.386], [1.206, 4.088, 21.289], [9.961, 0.548, 18.695], [-0.543, 0.249, 20.805], [-0.548, 8.223, 20.996], [4.709, 2.651, 22.812], [1.198, 7.901, 22.816], [-0.53, 7.363, 17.262], [3.316, 4.616, 17.066], [2.969, 9.456, 17.523], [2.957, 1.502, 22.392], [6.425, 4.341, 17.356], [9.673, 1.888, 16.835], [4.982, 2.942, 15.291], [1.208, 2.651, 22.819], [4.703, 7.899, 22.814], [9.308, 4.67, 16.736], [6.515, 1.819, 17.162], [6.45, 6.752, 22.382], [8.342, 9.403, 15.297], [6.448, 5.497, 20.797], [4.843, 8.525, 17.4], [8.204, 9.339, 21.289], [-0.542, 1.5, 22.393], [4.303, 8.666, 15.462], [8.132, 6.814, 18.818], [8.12, 8.22, 17.021], [6.46, 2.972, 20.998], [8.199, 7.901, 22.813], [6.43, 9.739, 17.081], [3.109, 1.836, 16.952], [1.201, 9.339, 21.289], [2.951, 8.222, 21.002], [4.709, 1.592, 18.96], [1.106, 4.448, 19.015], [1.202, 5.459, 22.763], [8.207, 2.652, 22.819], [8.235, 1.67, 19.04], [-0.549, 6.753, 22.386], [8.688, 7.942, 14.148], [1.447, 6.944, 18.567], [8.618, 9.2, 11.374], [1.139, 3.122, 17.105], [8.24, 9.589, 18.99], [6.806, 0.503, 15.616], [2.505, 6.703, 15.713], [3.064, 1.912, 14.599], [-0.331, 9.961, 16.972], [7.18, 4.452, 14.864], [9.273, 2.405, 9.825], [5.253, 7.549, 11.494], [0.976, 4.03, 13.026], [1.175, 1.613, 18.774], [8.05, 3.194, 13.005]]}, "run_times": ["melt and quench of 2 cells with the learned potential PET-MAD, 64 runs (159 atoms): 1,928 to 5,851 s each on 4 vCPUs (AMD EPYC, Intel Xeon).", "r²SCAN relaxation, 124 runs (159 atoms): 124 to 1,254 s each on 16 vCPUs (AMD EPYC, Intel Xeon).", "HSE06 single point, 4 runs (159 atoms): 362 to 1,818 s each on 16 vCPUs (AMD EPYC, Intel Xeon)."]}